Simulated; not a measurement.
{"formula": "Y6BiO12", "space_group": "R-3", "property": "magnetic ordering temperature, exchange couplings and magnons", "method": {"name": "r²SCAN linear response, with a classical Monte Carlo", "program": "The DFT code and UppASD 6.0.2", "known_error": "Our tests had too few crystals with such spins to give its error."}, "notes": ["These values belong to the calculated collinear order, which may well not be the real one, and another order would have others.", "The spins are turned slightly, with all the electrons free to relax, and the energy is mapped on E = −Σ J e·e over pairs of unit vectors, so a positive J favours parallel spins.", "The response is on a k-mesh of 60 points, with 392 empty bands and a smearing of 0.05 eV.", "The Curie–Weiss temperature is much rougher than an ordering temperature, and can have the wrong sign where couplings compete.", "With the same couplings, quantum spins S would have mean-field and Curie–Weiss temperatures (S + 1)/S times as large as these classical ones.", "An element's sites are numbered as they come in the structure.", "The values leave out spin–orbit coupling.", "The remaining notes are on the crystal's structure and ground state.", "The ground state's band edges weren't searched for again with spin–orbit coupling, so its gap with that may be too wide. The ground state's two gaps alone don't show whether spin–orbit coupling has inverted the bands.", "Where the moments lie on non-metals, the gap in r²SCAN can be far narrower than a hybrid functional's.", "r²SCAN can choose the wrong magnetic order, or give one to a crystal that really has none."], "caution": "Some of these results are doubtful; see the notes after them.", "values": {"neel_temperature_K": null}, "structure": {"cell": {"a": 9.915, "c": 9.333}, "sites": [["Y", "18f", 0.0485, 0.258, 0.6488], ["Bi", "3a", 0, 0, 0], ["O", "18f", 0.0388, 0.2239, 0.3986], ["O", "18f", 0.0425, 0.2023, 0.889]], "relaxed_in": "r²SCAN", "starting_structure": "a calculated one from the Alexandria database"}, "ground_state": {"method": "r²SCAN", "program": "dft", "energy_above_hull_meV_per_atom": 15, "magnetic_order": "antiferromagnetic"}, "notes_on_the_results": {"notes": ["None of the figures below is given as a value, since its spins lie on molecules or small clusters, whose atoms turn together, and the model takes each atom for a spin of its own.", "No d or f shell in it has a moment of over 0.25 μB, so the model takes the atoms with the largest moments for its spins. Such moments needn't act as rigid spins, so its temperatures may be far off.", "In this calculation it is an insulator. Its spins are O1 0.50 μB, with what they induce around them.", "The chief couplings in meV, each with the first atom's number of such neighbours and how their spins lie: O1–O1 +151.9 (1 at 2.67 Å, parallel), −0.6 (1 at 5.66 Å, opposed), +0.49 (2 at 6.52 Å, opposed), −0.01 (4 at 6.52 Å, parallel).", "All of one atom's couplings add up to: O1 +152 meV. In such a sum each counts as positive where it favours this order. The model fades them out between 7 and 14 Å, and each sum is of the faded ones, though the chief couplings are given whole. In the model, parallel spins lie 0.54 meV per spin below this order, with the structure held.", "Cooled in UppASD, the model ends in a spiral or canted state, 0.53 meV per spin below this order. That gain is 0.7% of the cooled state's energy. In that state the O1–O1 pairs at 5.66 Å that are opposed in this order have a mean cosine of +0.99, and the O1–O1 pairs at 6.52 Å that are opposed in this order have a mean cosine of +0.99.", "In a classical Monte Carlo (UppASD) it is disordered even at a twenty-fifth of the 591 K of mean field, so no ordering temperature or magnons are given. Its couplings of over a twentieth of the strongest join the spins only into small groups. The Curie–Weiss temperature is +591 K.", "The remaining notes are on the crystal's structure and ground state.", "In its magnetic order, a distortion strains the crystal by up to 2.1% and shifts atoms by up to 0.08 Å, which is averaged out in the structure that is given."]}, "run_times": {"this_property": ["r²SCAN single point (38 atoms, 32 k-points, spin-polarised, light settings): 15 s on 16 vCPUs (AMD EPYC).", "r²SCAN single point with exchange couplings (38 atoms, 60 k-points, spin-polarised): 24 min on 32 vCPUs (Intel Xeon).", "UppASD, classical Heisenberg Monte Carlo temperature scan with the model's ground state (4 spins and 184 couplings per cell, supercells of some thousands of spins): 14 s on 16 vCPUs (Intel Xeon).", "Together these used 13 vCPU-hours."]}}